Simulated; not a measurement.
{"formula": "Hf4CN3", "space_group": "R-3m", "property": "electric field gradients and quadrupole couplings", "method": {"name": "r²SCAN", "program": "dft", "known_error": "In our tests on 74 crystals, 83 quadrupole couplings of various elements lay typically 10% from the measured ones, and within 25% four times in five, though small ones can be far off."}, "notes": ["The gradients are for atoms at rest. Vzz is the tensor's principal value of largest size. A coupling is the size of eQVzz/h, for the isotope's tabulated quadrupole moment Q (Stone, IAEA, INDC(NDS)-0833, 2021). A site's number counts its element's sites in the structure's order.", "Spin–orbit coupling is left out, which can move the gradients at and beside Hf. In our tests it moved some heavy elements' by next to nothing, and Bi's in Bi₂Se₃ by over half."], "caution": "Some of these results are doubtful; see the notes after them.", "structure": {"cell": {"a": 3.223, "c": 31.563}, "sites": [["Hf", "6c", 0, 0, 0.1258], ["Hf", "6c", 0, 0, 0.3743], ["C", "3a", 0, 0, 0], ["N", "3b", 0, 0, 0.5], ["N", "6c", 0, 0, 0.2484]], "relaxed_in": "r²SCAN", "starting_structure": "a calculated one from the Materials Project"}, "values": {"sites": {"Hf1": {"Vzz_1e21_V_per_m2": 0.83, "asymmetry": 0.0, "isotope": "177Hf", "quadrupole_coupling_size_MHz": 67.3, "highest_NQR_line_MHz": 14.4}, "Hf2": {"Vzz_1e21_V_per_m2": 1.45, "asymmetry": 0.0, "isotope": "177Hf", "quadrupole_coupling_size_MHz": 118, "highest_NQR_line_MHz": 25.3}, "C": {"Vzz_1e21_V_per_m2": 0.35, "asymmetry": 0.0}, "N1": {"Vzz_1e21_V_per_m2": -0.11, "asymmetry": 0.0, "Vzz_axis": "along c", "isotope": "14N", "quadrupole_coupling_size_MHz": 0.056, "highest_NQR_line_MHz": 0.042}, "N2": {"Vzz_1e21_V_per_m2": -0.3, "asymmetry": 0.0, "Vzz_axis": "along c", "isotope": "14N", "quadrupole_coupling_size_MHz": 0.147, "highest_NQR_line_MHz": 0.111}}}, "ground_state": {"method": "r²SCAN", "program": "dft", "energy_above_hull_meV_per_atom": 23, "magnetic_order": "none"}, "notes_on_the_results": {"notes": ["At N1, a coarser mesh of k-points changes the gradient by 6%.", "By Löwdin's projections, N1's p orbital along the axis of Vzz holds 1.42 electrons, and the two across it 1.42 each on average; N2's p orbital along the axis of Vzz holds 1.43 electrons, and the two across it 1.42 each on average. These counts move charge from anions to cations, so they compare only between sites with like neighbours, and to about 0.03 electron. In our tests an imbalance of under 0.2 electron followed the gradient poorly.", "At Hf1, Hf2 and C, a coarser mesh of k-points may change the gradient by up to a quarter, or by 0.04 × 10²¹ V/m² where it is small.", "The remaining notes are on the crystal's structure and ground state.", "Another structure of this formula, one from Alexandria in space group Pm-3m, lies 10 meV per atom below the crystal."]}, "run_times": {"this_property": ["r²SCAN single point with electric field gradients (8 atoms, 5,292 k-points): 21 s on 16 vCPUs (AMD EPYC).", "r²SCAN single point with electric field gradients (8 atoms, 2,000 k-points): 25 s on 4 vCPUs (AMD EPYC).", "r²SCAN single point (8 atoms, 1,024 k-points): 25 s on 4 vCPUs (AMD EPYC).", "Together these used 8.9 vCPU-minutes."]}}